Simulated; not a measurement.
{"series": "on Si(100)-(2×1), with one OH and one H on each dimer, and every OH on the same side of the row: MoO₂Cl₂ loses one Cl after another, the first as it arrives from the gas", "what_changes": "the number of ligands already lost", "about": "These values are gathered from the members' own records, and the series may have further members that aren't given here. A pair of members is compared in the methods that have both. The methods disagree on it if two put it in opposite orders, each by more than any stated margin, and it's otherwise too close to tell if one is within that margin. Signs are counted likewise. A percentage is null where the mean size is within the margin. Agreement between methods doesn't show that they're right.", "quantities": [{"quantity": "the barrier from the lowest earlier minimum on the surface to the saddle, in eV", "methods_and_checks": ["Plane-wave PAW DFT on slabs in the DFT code, with no zero-point terms. A learned potential proposed the structures, r²SCAN+rVV10 converged them, and any other method is a single point on those. This sort of step missed our check against measurements. Against 4 measured apparent activation energies, of silanes with silica's OH and of water with Al–CH₃, with zero-point terms added, r²SCAN+rVV10 was off by 0.27 eV on average (31% of their mean size), and too low in 2. On the same structures the error was 0.26 eV (30%) in HSE06-D3(BJ), 0.28 eV (33%) in rev-vdW-DF2, 0.48 eV (56%) in RPBE. Of 5 differences over 0.3 eV between those cases, r²SCAN+rVV10 had the right sign in 3, and was off by 0.45 eV (55%) on average. One reference was measured in supercritical CO₂, and one is our slope through two measured rates. No barrier of a metal precursor, or on a nitride, was checked. As a rough test of energies, one molecule's ligand exchanges in r²SCAN+rVV10 released this share of a whole cycle's measured heat, which includes the film's condensation: 72% for Al₂O₃. RPBE has no dispersion term, so can put a state that dispersion binds, as it does a large adsorbed molecule, far too high. The methods' agreement is therefore also counted without it. A value “on a cluster” is a hybrid's on the slab, corrected to the named method on a cluster that is cut from it, and so isn't independent of that hybrid's."], "members": [{"member": "0", "r²SCAN+rVV10": 0.7, "CCSD(T) on a cluster": 0.7, "HSE06-D3(BJ)": 0.75, "rev-vdW-DF2": 0.69, "RPBE": 0.74, "ωB97M-V on a cluster": 0.74}, {"member": "1", "r²SCAN+rVV10": 0.85, "CCSD(T) on a cluster": 0.92, "HSE06-D3(BJ)": 0.91, "rev-vdW-DF2": 0.85, "RPBE": 1.16, "ωB97M-V": 0.94}], "agreement": {"margin": 0.03, "all methods but CCSD(T) on a cluster and RPBE and ωB97M-V on a cluster": {"on_each_member's_sign": {"agree": 2, "disagree": 0}, "on_each_pair's_order": {"agree": 1, "disagree": 0}}, "all methods": {"on_each_member's_sign": {"agree": 2, "disagree": 0}, "on_each_pair's_order": {"agree": 1, "disagree": 0}}, "HSE06-D3(BJ) against r²SCAN+rVV10": {"on_each_member's_sign": {"agree": 2, "disagree": 0}, "on_each_pair's_order": {"agree": 1, "disagree": 0}, "mean_difference": 0.055, "mean_absolute_difference_as_percent_of_the_mean_size": 7.1, "mean_absolute_difference_in_changes_between_members_as_percent_of_their_mean_size": 6.7}, "rev-vdW-DF2 against r²SCAN+rVV10": {"on_each_member's_sign": {"agree": 2, "disagree": 0}, "on_each_pair's_order": {"agree": 1, "disagree": 0}, "mean_difference": -0.005, "mean_absolute_difference_as_percent_of_the_mean_size": 0.6, "mean_absolute_difference_in_changes_between_members_as_percent_of_their_mean_size": 6.7}, "CCSD(T) on a cluster against r²SCAN+rVV10": {"on_each_member's_sign": {"agree": 2, "disagree": 0}, "on_each_pair's_order": {"agree": 1, "disagree": 0}, "mean_difference": 0.035, "mean_absolute_difference_as_percent_of_the_mean_size": 4.5, "mean_absolute_difference_in_changes_between_members_as_percent_of_their_mean_size": 46.7}, "RPBE against r²SCAN+rVV10": {"on_each_member's_sign": {"agree": 2, "disagree": 0}, "on_each_pair's_order": {"agree": 1, "disagree": 0}, "mean_difference": 0.175, "mean_absolute_difference_as_percent_of_the_mean_size": 22.6, "mean_absolute_difference_in_changes_between_members_as_percent_of_their_mean_size": 180.0}}}, {"quantity": "the largest rise on the whole way from the reactants to the products, any desorption included, in eV", "methods_and_checks": ["Plane-wave PAW DFT on slabs in the DFT code, with no zero-point terms. A learned potential proposed the structures, r²SCAN+rVV10 converged them, and any other method is a single point on those. This sort of step missed our check against measurements. Against 4 measured apparent activation energies, of silanes with silica's OH and of water with Al–CH₃, with zero-point terms added, r²SCAN+rVV10 was off by 0.27 eV on average (31% of their mean size), and too low in 2. On the same structures the error was 0.26 eV (30%) in HSE06-D3(BJ), 0.28 eV (33%) in rev-vdW-DF2, 0.48 eV (56%) in RPBE. Of 5 differences over 0.3 eV between those cases, r²SCAN+rVV10 had the right sign in 3, and was off by 0.45 eV (55%) on average. One reference was measured in supercritical CO₂, and one is our slope through two measured rates. No barrier of a metal precursor, or on a nitride, was checked. As a rough test of energies, one molecule's ligand exchanges in r²SCAN+rVV10 released this share of a whole cycle's measured heat, which includes the film's condensation: 72% for Al₂O₃. RPBE has no dispersion term, so can put a state that dispersion binds, as it does a large adsorbed molecule, far too high. The methods' agreement is therefore also counted without it. A value “on a cluster” is a hybrid's on the slab, corrected to the named method on a cluster that is cut from it, and so isn't independent of that hybrid's."], "members": [{"member": "0", "r²SCAN+rVV10": 0.74, "CCSD(T) on a cluster": 0.7, "HSE06-D3(BJ)": 0.75, "rev-vdW-DF2": 0.69, "RPBE": 1.04, "ωB97M-V on a cluster": 0.74}, {"member": "1", "r²SCAN+rVV10": 0.85, "CCSD(T) on a cluster": 0.92, "HSE06-D3(BJ)": 0.91, "rev-vdW-DF2": 0.85, "RPBE": 1.16, "ωB97M-V": 0.94}], "agreement": {"margin": 0.03, "all methods but CCSD(T) on a cluster and RPBE and ωB97M-V on a cluster": {"on_each_member's_sign": {"agree": 2, "disagree": 0}, "on_each_pair's_order": {"agree": 1, "disagree": 0}}, "all methods": {"on_each_member's_sign": {"agree": 2, "disagree": 0}, "on_each_pair's_order": {"agree": 1, "disagree": 0}}, "HSE06-D3(BJ) against r²SCAN+rVV10": {"on_each_member's_sign": {"agree": 2, "disagree": 0}, "on_each_pair's_order": {"agree": 1, "disagree": 0}, "mean_difference": 0.035, "mean_absolute_difference_as_percent_of_the_mean_size": 4.4, "mean_absolute_difference_in_changes_between_members_as_percent_of_their_mean_size": 45.5}, "rev-vdW-DF2 against r²SCAN+rVV10": {"on_each_member's_sign": {"agree": 2, "disagree": 0}, "on_each_pair's_order": {"agree": 1, "disagree": 0}, "mean_difference": -0.025, "mean_absolute_difference_as_percent_of_the_mean_size": 3.1, "mean_absolute_difference_in_changes_between_members_as_percent_of_their_mean_size": 45.5}, "CCSD(T) on a cluster against r²SCAN+rVV10": {"on_each_member's_sign": {"agree": 2, "disagree": 0}, "on_each_pair's_order": {"agree": 1, "disagree": 0}, "mean_difference": 0.015, "mean_absolute_difference_as_percent_of_the_mean_size": 6.9, "mean_absolute_difference_in_changes_between_members_as_percent_of_their_mean_size": 100.0}, "RPBE against r²SCAN+rVV10": {"on_each_member's_sign": {"agree": 2, "disagree": 0}, "on_each_pair's_order": {"agree": 1, "disagree": 0}, "mean_difference": 0.305, "mean_absolute_difference_as_percent_of_the_mean_size": 38.4, "mean_absolute_difference_in_changes_between_members_as_percent_of_their_mean_size": 9.1}}}, {"quantity": "the reaction energy, in eV", "methods_and_checks": ["Plane-wave PAW DFT on slabs in the DFT code, with no zero-point terms. A learned potential proposed the structures, r²SCAN+rVV10 converged them, and any other method is a single point on those. This sort of step missed our check against measurements. Against 4 measured apparent activation energies, of silanes with silica's OH and of water with Al–CH₃, with zero-point terms added, r²SCAN+rVV10 was off by 0.27 eV on average (31% of their mean size), and too low in 2. On the same structures the error was 0.26 eV (30%) in HSE06-D3(BJ), 0.28 eV (33%) in rev-vdW-DF2, 0.48 eV (56%) in RPBE. Of 5 differences over 0.3 eV between those cases, r²SCAN+rVV10 had the right sign in 3, and was off by 0.45 eV (55%) on average. One reference was measured in supercritical CO₂, and one is our slope through two measured rates. No barrier of a metal precursor, or on a nitride, was checked. As a rough test of energies, one molecule's ligand exchanges in r²SCAN+rVV10 released this share of a whole cycle's measured heat, which includes the film's condensation: 72% for Al₂O₃. RPBE has no dispersion term, so can put a state that dispersion binds, as it does a large adsorbed molecule, far too high. The methods' agreement is therefore also counted without it. A value “on a cluster” is a hybrid's on the slab, corrected to the named method on a cluster that is cut from it, and so isn't independent of that hybrid's."], "members": [{"member": "0", "r²SCAN+rVV10": -0.21, "HSE06-D3(BJ)": -0.33, "rev-vdW-DF2": -0.16, "RPBE": 0.47, "ωB97M-V on a cluster": -0.41}, {"member": "1", "r²SCAN+rVV10": 0.77, "HSE06-D3(BJ)": 0.76, "rev-vdW-DF2": 0.72, "RPBE": 0.56, "ωB97M-V": 0.71}], "agreement": {"margin": 0.03, "all methods but RPBE and ωB97M-V on a cluster": {"on_each_member's_sign": {"agree": 2, "disagree": 0}, "on_each_pair's_order": {"agree": 1, "disagree": 0}}, "all methods": {"on_each_member's_sign": {"agree": 1, "disagree": 1}, "on_each_pair's_order": {"agree": 1, "disagree": 0}}, "HSE06-D3(BJ) against r²SCAN+rVV10": {"on_each_member's_sign": {"agree": 2, "disagree": 0}, "on_each_pair's_order": {"agree": 1, "disagree": 0}, "mean_difference": -0.065, "mean_absolute_difference_as_percent_of_the_mean_size": 13.3, "mean_absolute_difference_in_changes_between_members_as_percent_of_their_mean_size": 11.2}, "rev-vdW-DF2 against r²SCAN+rVV10": {"on_each_member's_sign": {"agree": 2, "disagree": 0}, "on_each_pair's_order": {"agree": 1, "disagree": 0}, "mean_difference": 0.0, "mean_absolute_difference_as_percent_of_the_mean_size": 10.2, "mean_absolute_difference_in_changes_between_members_as_percent_of_their_mean_size": 10.2}, "RPBE against r²SCAN+rVV10": {"on_each_member's_sign": {"agree": 1, "disagree": 1}, "on_each_pair's_order": {"agree": 1, "disagree": 0}, "mean_difference": 0.235, "mean_absolute_difference_as_percent_of_the_mean_size": 90.8, "mean_absolute_difference_in_changes_between_members_as_percent_of_their_mean_size": 90.8}}}]}